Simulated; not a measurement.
{"formula": "BaOsTeO6", "space_group": "P312", "property": "band gap", "method": {"name": "HSE06, without phonons or spin–orbit coupling", "program": "dft", "known_error": "In our one test on a magnet of a 4d or 5d metal HSE06's gap was about 2 eV wider than the measured one, and in 44 magnetic insulators of 3d metals it missed by 0.7 eV on average."}, "notes": ["Whether the gap is direct is judged in the zone of the magnetic cell, which is twice as large as the crystal's primitive cell and folds its bands.", "HSE06 with spin–orbit coupling isn't set up here for magnets.", "Spin–orbit coupling, which is left out, may change this gap.", "The remaining notes are on the crystal's structure and ground state.", "The magnetic orders were compared without spin–orbit coupling, which is strong on Os, and can change which is lowest.", "r²SCAN can choose the wrong magnetic order, or give one to a crystal that really has none."], "caution": "Some of these results are doubtful; see the notes after them.", "values": {"band_gap_eV": 1.32, "gap_type": "direct", "least_direct_gap_eV": 1.32, "band_gap_with_spin_orbit_eV": null}, "structure": {"cell": {"a": 5.32, "c": 5.744}, "sites": [["Ba", "1a", 0, 0, 0], ["Os", "1d", "1/3", "2/3", 0.5], ["Te", "1f", "2/3", "1/3", 0.5], ["O", "6l", -0.0028, 0.383, 0.6913]], "relaxed_in": "r²SCAN", "starting_structure": "a calculated one from the Alexandria database"}, "ground_state": {"method": "r²SCAN", "program": "dft", "energy_above_hull_meV_per_atom": 38, "band_gap_eV": 0.25, "band_gap_with_spin_orbit_eV": 0.0, "magnetic_order": "antiferromagnetic"}, "notes_on_the_results": {"notes": ["HSE06 can hold up moments and open a false gap in a compound of a 4d or 5d metal that is really a metal, as many ruthenates and molybdates are.", "The remaining notes are on the crystal's structure and ground state.", "By the formula's charges, its Os has four 5d electrons, and in an octahedron spin–orbit coupling usually leaves such an ion with no moment (J = 0). So the real crystal may well have no moments on Os, and no order of them. In our tests K₂OsBr₆ and Ba₂YIrO₆ kept their moments even with the coupling, though both are really non-magnetic (Warzanowski et al., doi:10.1103/PhysRevB.108.125120, 2023; and Hammerath et al., arXiv:1707.06027, 2017)."]}, "run_times": {"this_property": ["HSE06 single point with band energies (18 atoms, 32 k-points, bands at 2 k-points, spin-polarised): 1.8 min on 16 vCPUs (Intel Xeon)."]}}